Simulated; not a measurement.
{"property": "hyperfine couplings of a paramagnetic defect, as ESR and ENDOR would see them", "host": "diamond", "formula": "C", "defect": "Mg on a site of C next to O on a site of C", "symbol": "Mg_C–O_C", "charge": 2, "spin_S": "1", "method": "Every coupling is calculated by DFT, and not measured, in the plane-wave PAW program VASP 6.6.1 (a patched build), with the tensors as in Szász, Hornos, Marsman and Gali (Phys. Rev. B 88, 075202). Each is under its method's name: the screened hybrid HSE06; DD-PBE0, an unscreened hybrid with a share of 1/ε∞ = 0.173 of exact exchange (with ε∞ from r²SCAN in our DFT code); the meta-GGA r²SCAN; or the GGA PBEsol. With less exact exchange a trapped carrier tends to spread further. The cell has 216 sites, on r²SCAN's lattice from our DFT code, with the Γ point alone, a cutoff of 405 eV and the PAW files C, Mg_pv and O. The starting structure and the spin came from an earlier search over sites, shapes and spins, in r²SCAN and HSE06 in our DFT code. HSE06 relaxed it at that spin, aiming at forces under 0.05 eV/Å. Each method was then made self-consistent at that one structure and spin, from HSE06's orbitals. The contact term includes VASP's perturbative term for the core's polarisation at C and O, which VASP finds with a GGA's potential in every method. It leaves out the frozen core's polarisation at Mg. The calculation is scalar-relativistic, with no spin–orbit coupling, and so has no g shift and no orbital term. It has no vibrations either. Nuclear spins, moments and abundances are from EasySpin's table, after Stone (IAEA INDC(NDS)-0658 and 0650).", "lab_check": "For nuclei other than transition-metal guests' own, the method passed its check against 73 measured couplings of 45 centres: HSE06's median error in a coupling's size was 7%, with 65 within 30%. DD-PBE0's was 7%, r²SCAN's 10% and PBEsol's 19%. HSE06's median error in 16 measured quadrupole couplings' sizes was 8%, and 58 of 71 centres had the point group of their source's model. Signs weren't checked, and many of the measured values were read from abstracts or from others' tables. Another 8 measured centres have no finished calculation.", "known_error": "In tests in HSE06 on a few centres, the largest coupling of the atom with the most spin changed by up to 7% in a cell twice as large (5 centres, in SiC, AlN, Si₃N₄ and HfO₂), by up to 3% with a higher cutoff and finer grids (9 centres), and by under 1% when relaxed further (10). In the first two of those tests, weaker couplings changed by up to 11% and 6%. All of those were at the Γ point. For five more centres in smaller cells of InGaZnO₄, In₂O₃ and ZnO, three of them at a mean-value point, the higher cutoff and finer grids changed none by over 4%. In narrower gaps the spin reaches further, and the errors are larger: for Se⁺ in Si, in PBEsol, 512 sites on a mesh changed the nearest Si's coupling by about 20%, and a weaker one by over a factor of two. Each PAW file was tested on a few small radicals or free ions, against all-electron X2C in PySCF in the same functional, with the coupling's operator by our own code. Each isotope below has VASP's error in a for the worst test with s-like spin, and for the worst with pure p or d spin, whose a comes from polarisation alone, where there was such a test. Those errors are percentages of the all-electron HSE06 value, and a positive one lies on the side away from zero. With p or d spin, much of r²SCAN's and PBEsol's difference from HSE06 in a is this error in the core's treatment, so b and the atoms' spins compare the functionals more fairly. The field gradients weren't tested in that way. Quadrupole couplings of B, Zn, Ga, Ge and In may be somewhat off. Searching 61 defects again, with three times the random moves, found a lower state at 7 of their 183 stable charges (4%).", "definitions": "Couplings are for H = S·A·I, with the state's whole spin S, and include the sign of the isotope's magnetic moment. The isotropic part a is the contact term. The axial part b is half of the dipolar principal value of largest size, so an axial tensor has a + 2b along its axis and a − b across it. At g = 2, 28.0 MHz splits a line by 1 mT. Vzz is the electric field gradient's principal value of largest size, and η is |Vxx − Vyy|/|Vzz|. In the methods other than HSE06, b and Vzz are from the principal values whose axes lie nearest to HSE06's. An atom's spin is the net spin, in electrons, of all the space that is nearer to it than to any other atom, so a vacancy's is shared among its neighbours. The parts by angular momentum are those within its PAW sphere, which misses much of a diffuse orbital and can take in some of a neighbour's. Places are in Å from the defect's middle. They and the axes are in the Cartesian frame of the primitive cell below. A small v is a vacancy.", "notes": ["A list of an atom's neighbours stops at twelve, so more can lie within its range of lengths."], "structure_in_HSE06": {"in_words": "One O lies 0.33 Å from a 4-fold site of C, with 3 C at 1.58 Å and 1 Mg at 1.77 Å. One Mg lies on a 4-fold site of C, with 1 O at 1.77 Å and 11 C at 1.87 to 2.57 Å. Those two atoms are 1.77 Å apart.", "atoms_as_element_x_y_z_spin": ["O -0.51 0.51 -0.51 0.00", "Mg 0.51 -0.51 0.51 0.13", "C 0.60 1.31 -1.30 0.00", "C -1.30 -0.60 -1.30 0.00", "C -1.31 1.31 0.60 0.00", "C 1.63 -1.63 -0.49 0.40", "C -0.49 -1.63 1.63 0.40", "C 1.63 0.49 1.63 0.40"]}, "spin_on_all_atoms_by_element": {"HSE06": {"C": 1.87, "Mg": 0.13, "O": 0.0}, "DD-PBE0": {"C": 1.87, "Mg": 0.13, "O": 0.0}, "r²SCAN": {"C": 1.88, "Mg": 0.12, "O": 0.0}, "PBEsol": {"C": 1.87, "Mg": 0.12, "O": 0.0}}, "isotopes": {"²⁵Mg": {"I": "5/2", "γ/2π_MHz/T": -2.608, "Q_barn": 0.199, "natural_abundance_percent": 10.0, "tests_on_radicals": {"with s-like spin": {"all_electron_a_in_HSE06_MHz": -177, "VASP's_error_percent": {"HSE06": 0, "r²SCAN": -6, "PBEsol": 0}}, "VASP's_error_in_b_in_HSE06_percent": 1}}, "¹⁷O": {"I": "5/2", "γ/2π_MHz/T": -5.774, "Q_barn": -0.0256, "natural_abundance_percent": 0.038, "tests_on_radicals": {"with s-like spin": {"all_electron_a_in_HSE06_MHz": -275, "VASP's_error_percent": {"HSE06": 3, "r²SCAN": 15, "PBEsol": 6}}, "with pure p spin": {"all_electron_a_in_HSE06_MHz": -58.8, "VASP's_error_percent": {"HSE06": 5, "r²SCAN": 69, "PBEsol": 19}}, "VASP's_error_in_b_in_HSE06_percent": 2}}, "¹³C": {"I": "1/2", "γ/2π_MHz/T": 10.708, "natural_abundance_percent": 1.07, "tests_on_radicals": {"with s-like spin": {"all_electron_a_in_HSE06_MHz": 288, "VASP's_error_percent": {"HSE06": 1, "r²SCAN": 9, "PBEsol": 5}}, "with pure p spin": {"all_electron_a_in_HSE06_MHz": 83.2, "VASP's_error_percent": {"HSE06": 5, "r²SCAN": 40, "PBEsol": 19}}, "VASP's_error_in_b_in_HSE06_percent": 3}}}, "about_the_shells": "No symmetry was imposed on the runs. The approximate point group has those of the crystal's operations that keep the nearby atoms within 0.07 Å (0.2 Å in a flexible network, if its bonds match), and the main spins and their couplings within 15%, in HSE06 or on a mesh if one was run. Spins and tensors are averaged over it, since the supercell and its k-point often have less symmetry than the defect. Where they split like nuclei by more than that, the group found is too low. A shell is the nuclei of one element that lie about as far from the defect's middle and whose principal values match within about 5% of the largest, by symmetry or by chance. Its values are their mean, and its place, neighbours and axis are those of one of them. Only the defect's own atoms, those with the most spin and the most strongly coupled are given, and none that lies nearly as close to the defect's image in the next cell. The values are for one frozen structure, whose spin can be gathered on fewer atoms than ESR finds. A real centre that hops or tunnels between like distortions shows their average, and one on another of the host's sites may differ.", "approximate_point_group": "C3v", "shells": [{"nucleus": "²⁵Mg", "count": 1, "role": "the defect's own", "place_Å": "0.51 -0.51 0.51", "from_the_nearest_atom_with_the_most_spin_Å": 1.87, "neighbours": "1 O at 1.77 Å and 11 C at 1.87 to 2.57 Å", "spin_on_each_atom": {"HSE06": 0.126, "DD-PBE0": 0.126, "r²SCAN": 0.12, "PBEsol": 0.122}, "spin_in_its_sphere_in_HSE06": {"s": -0.012, "p": 0.081, "d": 0.039}, "isotropic_a_MHz": {"HSE06": 16.9, "DD-PBE0": 14.1, "r²SCAN": 10.5, "PBEsol": 5.87}, "axial_b_MHz": {"HSE06": 3.49, "DD-PBE0": 3.39, "r²SCAN": 3.14, "PBEsol": 3.04}, "principal_values_in_HSE06_MHz": [23.9, 13.4, 13.4], "axis_of_b_in_HSE06": "-0.58 0.58 -0.58", "quadrupole_coupling_eQVzz/h_MHz": {"HSE06": -5.9, "DD-PBE0": -5.3, "r²SCAN": -4.31, "PBEsol": -2.81}, "η_in_HSE06": 0.0}, {"nucleus": "¹⁷O", "count": 1, "role": "the defect's own", "place_Å": "-0.51 0.51 -0.51", "from_the_nearest_atom_with_the_most_spin_Å": 3.03, "neighbours": "3 C at 1.58 Å and 1 Mg at 1.77 Å", "spin_on_each_atom": {"HSE06": 0.002, "DD-PBE0": 0.002, "r²SCAN": 0.003, "PBEsol": 0.004}, "spin_in_its_sphere_in_HSE06": {"s": -0.002, "p": 0.003}, "isotropic_a_MHz": {"HSE06": 10.1, "DD-PBE0": 9.56, "r²SCAN": 9.77, "PBEsol": 7.09}, "core's_part_of_a_in_HSE06_MHz": 0.55, "axial_b_MHz": {"HSE06": 0.12, "DD-PBE0": 0.12, "r²SCAN": 0.17, "PBEsol": 0.17}, "principal_values_in_HSE06_MHz": [10.3, 9.95, 9.95], "axis_of_b_in_HSE06": "-0.58 0.58 -0.58", "quadrupole_coupling_eQVzz/h_MHz": {"HSE06": 11.9, "DD-PBE0": 11.8, "r²SCAN": 11.9, "PBEsol": 11.5}, "η_in_HSE06": 0.0}, {"nucleus": "¹³C", "count": 3, "role": "the one with the most spin in HSE06", "place_Å": "1.63 -1.63 -0.49", "neighbours": "3 C at 1.48 to 1.49 Å and 1 Mg at 1.87 Å", "spin_on_each_atom": {"HSE06": 0.402, "DD-PBE0": 0.388, "r²SCAN": 0.377, "PBEsol": 0.337}, "spin_in_its_sphere_in_HSE06": {"s": 0.017, "p": 0.268}, "isotropic_a_MHz": {"HSE06": 30.6, "DD-PBE0": 26.5, "r²SCAN": 36.2, "PBEsol": 16.9}, "core's_part_of_a_in_HSE06_MHz": -29.3, "axial_b_MHz": {"HSE06": 24.9, "DD-PBE0": 24.0, "r²SCAN": 24.0, "PBEsol": 20.6}, "principal_values_in_HSE06_MHz": [80.3, 6.02, 5.48], "axis_of_b_in_HSE06": "-0.56 0.56 0.60"}, {"nucleus": "¹³C", "count": 3, "place_Å": "3.27 -3.27 -0.33", "from_the_nearest_atom_with_the_most_spin_Å": 2.32, "neighbours": "4 C at 1.52 to 1.55 Å", "spin_on_each_atom": {"HSE06": 0.037, "DD-PBE0": 0.037, "r²SCAN": 0.038, "PBEsol": 0.036}, "spin_in_its_sphere_in_HSE06": {"s": 0.004, "p": 0.025}, "isotropic_a_MHz": {"HSE06": 12.1, "DD-PBE0": 11.6, "r²SCAN": 13.2, "PBEsol": 10.1}, "core's_part_of_a_in_HSE06_MHz": -2.5, "axial_b_MHz": {"HSE06": 2.58, "DD-PBE0": 2.58, "r²SCAN": 2.69, "PBEsol": 2.46}, "principal_values_in_HSE06_MHz": [17.3, 9.58, 9.44], "axis_of_b_in_HSE06": "0.61 -0.61 -0.51"}, {"nucleus": "¹³C", "count": 6, "place_Å": "1.46 -3.27 -2.13", "from_the_nearest_atom_with_the_most_spin_Å": 2.33, "neighbours": "4 C at 1.53 to 1.55 Å", "spin_on_each_atom": {"HSE06": 0.036, "DD-PBE0": 0.036, "r²SCAN": 0.037, "PBEsol": 0.036}, "spin_in_its_sphere_in_HSE06": {"s": 0.004, "p": 0.024}, "isotropic_a_MHz": {"HSE06": 11.0, "DD-PBE0": 10.5, "r²SCAN": 11.9, "PBEsol": 9.07}, "core's_part_of_a_in_HSE06_MHz": -2.48, "axial_b_MHz": {"HSE06": 2.58, "DD-PBE0": 2.56, "r²SCAN": 2.66, "PBEsol": 2.43}, "principal_values_in_HSE06_MHz": [16.1, 8.45, 8.31], "axis_of_b_in_HSE06": "-0.44 0.62 0.65"}, {"nucleus": "¹³C", "count": 3, "place_Å": "2.38 -2.38 0.56", "from_the_nearest_atom_with_the_most_spin_Å": 1.48, "neighbours": "4 C at 1.48 to 1.55 Å", "spin_on_each_atom": {"HSE06": 0.002, "DD-PBE0": 0.005, "r²SCAN": 0.003, "PBEsol": 0.011}, "spin_in_its_sphere_in_HSE06": {"s": -0.002, "p": -0.003}, "isotropic_a_MHz": {"HSE06": -7.71, "DD-PBE0": -6.96, "r²SCAN": -6.88, "PBEsol": -5.09}, "core's_part_of_a_in_HSE06_MHz": 0.12, "axial_b_MHz": {"HSE06": 1.06, "DD-PBE0": 1.1, "r²SCAN": 1.11, "PBEsol": 1.15}, "principal_values_in_HSE06_MHz": [-9.0, -8.55, -5.58], "axis_of_b_in_HSE06": "-0.67 0.67 0.33"}, {"nucleus": "¹³C", "count": 6, "place_Å": "0.58 1.24 2.38", "from_the_nearest_atom_with_the_most_spin_Å": 1.49, "neighbours": "4 C at 1.49 to 1.55 Å", "spin_on_each_atom": {"HSE06": 0.011, "DD-PBE0": 0.013, "r²SCAN": 0.011, "PBEsol": 0.019}, "spin_in_its_sphere_in_HSE06": {"s": -0.002, "p": 0.003}, "isotropic_a_MHz": {"HSE06": -6.74, "DD-PBE0": -6.15, "r²SCAN": -5.82, "PBEsol": -4.63}, "core's_part_of_a_in_HSE06_MHz": -0.58, "axial_b_MHz": {"HSE06": 1.47, "DD-PBE0": 1.5, "r²SCAN": 1.57, "PBEsol": 1.49}, "principal_values_in_HSE06_MHz": [-8.71, -7.72, -3.8], "axis_of_b_in_HSE06": "-0.06 0.76 0.65"}, {"nucleus": "¹³C", "count": 6, "place_Å": "-3.01 -0.57 4.14", "from_the_nearest_atom_with_the_most_spin_Å": 3.71, "neighbours": "4 C at 1.53 to 1.54 Å", "spin_on_each_atom": {"HSE06": 0.01, "DD-PBE0": 0.01, "r²SCAN": 0.011, "PBEsol": 0.011}, "spin_in_its_sphere_in_HSE06": {"s": 0.001, "p": 0.007}, "isotropic_a_MHz": {"HSE06": 2.41, "DD-PBE0": 2.35, "r²SCAN": 2.72, "PBEsol": 2.11}, "core's_part_of_a_in_HSE06_MHz": -0.68, "axial_b_MHz": {"HSE06": 0.83, "DD-PBE0": 0.84, "r²SCAN": 0.93, "PBEsol": 0.89}, "principal_values_in_HSE06_MHz": [4.07, 1.64, 1.52], "axis_of_b_in_HSE06": "0.69 -0.28 -0.66"}], "zero_field_splitting": {"about": "It's for H = D(Sz² − S(S+1)/3) + E(Sx² − Sy²), and has only the electrons' magnetic dipole interaction, in one spin-polarised determinant. That leaves out spin–orbit coupling, which matters beside heavier atoms, or where two spins share one atom or a diatomic. It isn't corrected for spin contamination, which can change it by tens of per cent. A D or an E under about 150 MHz can be wholly the supercell's, and where E is near D/3, D's sign means little. Unless symmetry makes it zero, a small E beside a large D is rough, and is given only as a bound. It missed its check against 8 measured centres in diamond, SiC and h-BN: HSE06's median error in D's size was 42%, with 6 too large, and PBEsol's was 23%.", "D_MHz": {"HSE06": 2294, "DD-PBE0": 2164, "r²SCAN": 2128, "PBEsol": 1791}, "size_of_E_MHz": {"HSE06": 0, "DD-PBE0": 0, "r²SCAN": 0, "PBEsol": 0}, "axis_in_HSE06": "-0.58 0.58 -0.58"}, "agreement_between_methods": {"about": "Each is against HSE06. The overlap is 1 − Σ|s − s′|/Σ(|s| + |s′|) over all atoms, and is 1 where their spins are the same. The counts and the mean are over the shells above that have a principal value of 5 MHz or more in HSE06, and the mean is of the changes' sizes, in the principal value whose axis lies nearest to that of HSE06's largest.", "DD-PBE0": {"overlap_of_the_atoms'_spins": 0.98, "shells_with_the_same_sign_of_a": "7 of 7", "same_strongest_shell": true, "mean_change_in_the_largest_principal_value_percent": 6}, "r²SCAN": {"overlap_of_the_atoms'_spins": 0.96, "shells_with_the_same_sign_of_a": "7 of 7", "same_strongest_shell": true, "mean_change_in_the_largest_principal_value_percent": 10}, "PBEsol": {"overlap_of_the_atoms'_spins": 0.9, "shells_with_the_same_sign_of_a": "7 of 7", "same_strongest_shell": true, "mean_change_in_the_largest_principal_value_percent": 26}}, "host_crystal": {"space_group": "Fd-3m", "primitive_cell_Å": ["0.0000 1.7799 -1.7799", "-1.7799 -1.7799 0.0000", "0.0000 1.7799 1.7799"], "supercell_matrix": [[-3, 0, 3], [-3, 0, -3], [-3, -6, -3]], "nearest_image_Å": 10.7}, "run_times": ["a rough start in PBEsol or PBEsol+U, an HSE06 relaxation, and the couplings in HSE06 and then in the three other methods, in VASP (216 atoms): 3,011 s on 16 vCPUs (AMD EPYC)."]}